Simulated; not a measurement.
{"material": "amorphous Ge₂₂Se₃₉Te₃₉", "nominal_atomic_percent": {"Ge": 22.0, "Se": 39.0, "Te": 39.0}, "how_its_cells_were_made": "A learned potential (a NEP) cooled 6 melts of about 100 atoms (starting temperature 1200 K) at 0.7 K/ps, under 0.3 GPa, and another, PET-MAD, annealed them. VASP, in r²SCAN+rVV10 without spin, then relaxed each glass's atoms and volume at 0 K. The melts were cooled under a load, which was chosen to bring six trial glasses near their measured densities. So fast a quench leaves more disorder than a real glass has, and the composition may really crystallise or unmix.", "cell": "Number 4 of 6. One cell's values scatter about the glass's.", "atoms_in_the_cell": {"Ge": 22, "Se": 39, "Te": 39}, "structure": {"method": "A learned potential's quench, last relaxed in r²SCAN+rVV10 by our DFT code.", "cubic_cell_side_angstrom": 15.008, "positions_angstrom": {"Ge": [[10.59, 7.22, 13.91], [7.12, 5.51, 4.91], [3.58, 13.25, 4.83], [11.0, 8.46, 6.63], [4.44, 12.38, 8.34], [9.7, 4.36, 14.71], [13.51, 8.15, 12.13], [7.68, 2.19, 5.19], [13.87, 2.53, 11.3], [13.75, 8.46, 3.9], [6.82, 12.28, 5.8], [0.16, 12.72, 13.72], [10.46, 12.17, 6.33], [9.33, 1.59, 1.87], [11.82, 1.63, 14.18], [11.58, 2.42, 9.24], [2.74, 13.17, 11.67], [7.45, 13.97, 7.45], [9.6, 5.9, 7.69], [2.11, 13.74, 1.55], [1.37, 2.95, 8.39], [14.07, 2.73, 6.43]], "Se": [[9.97, 2.63, 13.1], [11.25, 7.55, 11.68], [0.53, 8.08, 5.4], [11.72, 1.84, 1.54], [13.24, 11.26, 13.77], [11.92, 6.66, 7.9], [8.68, 7.97, 6.9], [14.88, 13.97, 0.74], [5.74, 6.29, 6.75], [6.36, 13.26, 9.44], [11.39, 8.16, 4.29], [1.19, 2.89, 10.79], [6.63, 8.5, 11.85], [12.49, 4.25, 10.41], [3.02, 11.39, 9.93], [9.77, 13.89, 7.88], [8.46, 6.12, 13.68], [2.27, 11.63, 13.64], [3.58, 3.14, 7.7], [0.35, 13.86, 11.66], [11.71, 5.54, 0.17], [8.74, 11.16, 5.0], [9.27, 0.8, 4.17], [8.38, 3.78, 1.59], [6.52, 1.09, 6.94], [14.01, 2.45, 13.66], [3.47, 14.86, 14.93], [0.06, 4.65, 7.37], [12.8, 0.65, 10.3], [11.77, 2.42, 6.87], [14.83, 6.26, 11.62], [3.3, 14.03, 7.06], [9.09, 4.28, 5.74], [11.66, 10.52, 7.59], [0.39, 1.02, 7.37], [2.07, 14.72, 3.71], [5.38, 10.72, 6.9], [14.11, 2.7, 4.07], [5.82, 13.49, 3.98]], "Te": [[12.69, 4.82, 3.91], [0.74, 10.08, 6.95], [11.66, 14.05, 13.97], [10.48, 9.47, 0.18], [10.15, 13.71, 11.65], [1.98, 7.69, 12.27], [6.27, 3.11, 12.85], [14.14, 10.19, 10.67], [12.04, 13.58, 4.82], [14.29, 10.72, 2.74], [11.81, 11.82, 2.76], [9.09, 12.87, 1.1], [2.36, 3.24, 1.86], [4.55, 9.6, 12.77], [13.99, 8.94, 14.58], [7.81, 0.15, 0.25], [14.87, 8.24, 8.84], [6.36, 0.63, 11.69], [5.0, 3.12, 9.94], [5.46, 7.55, 9.72], [5.5, 8.82, 3.76], [5.71, 3.44, 4.08], [14.47, 6.38, 2.48], [2.24, 4.92, 14.64], [4.85, 5.76, 14.98], [8.3, 11.84, 12.33], [2.84, 11.24, 1.65], [8.53, 4.91, 9.88], [7.7, 9.03, 0.17], [3.59, 0.77, 11.1], [6.85, 11.28, 1.62], [6.07, 13.16, 13.37], [2.8, 10.82, 4.42], [4.45, 8.43, 0.36], [4.54, 1.65, 1.36], [8.99, 2.31, 9.3], [3.74, 5.86, 11.0], [3.99, 6.84, 5.01], [7.58, 7.14, 2.88]]}}, "density": {"method": "The volume that VASP's r²SCAN+rVV10 gave after the learned potential's quench.", "known_error": "It was about 4% under the measured density in 32 chalcogenide glasses and films.", "g_per_cm3": 4.74}, "thermal_conductivity": {"method": "Calculated by the harmonic theory of Allen and Feldman, in r²SCAN+rVV10 without spin, by our plane-wave PAW DFT code. That relaxed the cell's atoms again at its volume, to 0.003 eV/Å, and found its force constants by perturbation theory, at 300 eV and Γ. They were interpolated to 4×4×4 wavevectors, with the long-ranged forces of the Born charges. A mode's diffusivity sums its couplings to the others by the heat flux, and we gave that sum's delta function a Gaussian's standard deviation of 0.32 meV, which is four spacings of the lower half of the modes. The modes have Bose–Einstein statistics, and the structure is frozen at every temperature. Anharmonicity, the long free paths of sound waves, any electrons' heat and a film's interfaces are left out.", "known_error": "It usually reads low, and it failed its check on changes. For about 35 chalcogenide glasses and films at room temperature, it gave a median of about 0.75 of the measured value, and 0.6 to 1.15 for eight in ten. Most bulk selenides read about 0.7, as did Ge₂Sb₂Te₅, the best-measured film, while one laboratory's films and two Te-rich glasses mostly read high. It followed the changes among bulk Ge–Ga–Se glasses, but among like tellurides it did worse than assuming none. Other temperatures are unchecked, and many such glasses soften or crystallise below 600 K.", "at_300_k_w_per_m_k": 0.123, "along_x_y_and_z_at_300_k_w_per_m_k": [0.113, 0.128, 0.129], "by_temperature_w_per_m_k": {"100 K": 0.115, "150 K": 0.12, "200 K": 0.122, "250 K": 0.123, "300 K": 0.123, "400 K": 0.124, "500 K": 0.124, "600 K": 0.125}}, "dielectric_response": {"method": "Perturbation theory in r²SCAN+rVV10 by our DFT code, on one shifted k-point, with the ions' part from the harmonic modes at Γ. One soft mode can dominate that part in a cell.", "known_error": "These weren't checked against measurements, and defect levels in a quenched cell's gap can inflate them. In 99 chalcogenide cells the electronic constant was a median 6% above that of a method in VASP, and the static one 9%. In this cell, the program warned that the k-points may be too few for this response.", "electronic_dielectric_constant": 10.3, "static_dielectric_constant": 18.8, "mean_born_charges_e": {"Ge": 2.42, "Se": -1.42, "Te": 0.05}}, "run_times": ["r²SCAN+rVV10 relaxation, perturbation theory with a field and Allen–Feldman sums in our DFT code (100 atoms): 3,252 s on 16 vCPUs (AMD EPYC)."]}